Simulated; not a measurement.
{"material": "amorphous HfAl₂O₅", "defect": "S in place of Al", "method": "These results are calculated by density functional theory, in the hybrid HSE06 unless a key names another functional. The film is modelled by 6 periodic cells, with no surface, which were chosen from 8 for a low energy and a wide gap. First the learned potential PET-MAD-S 1.6 quenched them from the melt at about 70 K/ps, with springs to keep hot anions from pairing. r²SCAN then aged each by keeping whichever of over 100 local disturbances lowered it, and r²SCAN+rVV10 relaxed it to zero stress. Plain r²SCAN then relaxed its atoms once more. Each site is a random Al atom of a cell. The film only relaxes about the defect, and isn't melted or annealed with it, so an impurity that was there during growth may be bonded otherwise. Our plane-wave PAW DFT code relaxed each charge at fixed volume and spin, first in r²SCAN (500 eV) from distorted starts and from the neighbouring charges' structures, and then in HSE06 (450 eV) from the best of those, at the k-point (¼, ¼, ¼), with Γ too for the band edges. Spin–orbit coupling and zero-point motion are left out. Charged cells have Kumagai and Oba's correction, and vertical levels that of Gake et al., both in our own code, with the film's dielectric constants from perturbation theory in r²SCAN, at Γ in one to three of its cells.", "known_error": "In our tests, mostly on vacancies, H and main-group guests in oxides and nitrides, a site's thermodynamic level in HSE06 moved by 0.05 eV in VASP at the same structures (root mean square), by 0.2 in a cell four times as large, and by 0.2 with 60% more starts, which moved a mean of six sites by 0.1. Most hardly moved, and a few by 1 eV or more. Those starts moved HSE06's vertical levels by 0.4 eV, and formation energies in both HSE06 and r²SCAN by 0.2, apart from two sites in Si₃N₄. Where we compared them, HSE06's gaps of such cells lay from about 1.5 eV under measured ones (SiO₂ and AlN) to about 1 over (Nb₂O₅), so whether a level near an edge is in a real film's gap isn't settled.", "check_against_measurements": "In HSE06, eleven vertical levels in amorphous oxides were 0.9 eV from measured absorption, photoemission and detrapping energies (root mean square), which misses our bar of 0.6, though an absorption also has the attraction that these leave out. The error in a change was 1.2 eV, against 2.1 for predicting none. HSE06's thermodynamic levels in two silicate glasses failed against redox potentials in melts: under 80% of pairs were in order, and changes were worse than predicting none. A melt compensates each charge and these cells don't, and the errors follow the defect's charge, by about 1 eV for each unit.", "definitions": "A level is the Fermi level at which two relaxed charges are equal in energy, whatever barrier lies between them. A vertical level keeps the atoms of its first charge, and has no attraction between electron and hole. Each method's edges are its own highest filled and lowest empty levels of the same cell with nothing added. They can be tail states, and they and the film's own traps can lie on the miscoordinated atoms that a fast quench leaves. U is the level at which a charge gains an electron less that at which it loses one. It is given only at sites where every carrier is on or beside the defect, and the spin on the S changes in both steps with no bond between anions made or broken, so its mean needn't be the difference of the mean levels. A carrier counts as spread if under about half of it lies in a sphere of 15 atoms' volume. So small a cell can't hold a shallow, hydrogen-like state. A state with no unpaired electron is spin-restricted. Each method has its own state of each charge, which is the lowest that it found, except that one with a spread carrier has to be 0.7 eV lower to count, and one with a carrier trapped elsewhere 0.5 eV. Charges that weren't tried can be lower, as the film itself can trap further carriers. A bond is any contact within 0.45 Å of the covalent radii's sum that no third atom bridges at over 80°. Formation energies have the Fermi level at the method's own valence edge, and exchange atoms with orthorhombic S₈ and fcc Al. They leave out what the glass itself gained, where undoing the defect shows a gain. If the S held all the change, its formal valence would be the charge plus 3. An atom's spin or share is that in its Voronoi cell.", "charges_tried": ["+3", "+2", "+1", "0"], "site": "6 of 6", "place_angstrom": [5.03, 7.85, 1.93], "bonds_of_the_Al_that_was_there_in_r2scan": "O at 1.74, O at 1.77, O at 1.79, O at 1.80 Å", "the_host_cells_atoms_by_number_of_bonds_in_r2scan": {"Al": {"4": 12, "5": 16}, "Hf": {"5": 1, "6": 6, "7": 6, "8": 1}, "O": {"2": 1, "3": 59, "4": 10}}, "structure_before_relaxing_made_from_the_r2scan_host": {"lattice_angstrom": [[10.791, 0.1, -0.042], [0.098, 10.955, 0.252], [-0.041, 0.252, 10.757]], "positions_angstrom": {"Al1": [6.26, 1.24, 0.0], "Al2": [2.2, 8.17, 2.0], "Al3": [8.25, 2.68, 8.55], "Al4": [1.73, 4.39, 8.65], "Al5": [6.22, 3.87, 6.17], "Al6": [8.32, 8.06, 10.44], "Al7": [5.21, 2.36, 2.54], "Al8": [2.79, 6.66, 9.93], "Al9": [5.79, 10.55, 2.61], "Al10": [7.37, 8.32, 4.0], "Al11": [9.44, 3.88, 0.47], "Al12": [7.8, 1.38, 5.52], "Al13": [8.97, 5.98, 2.09], "Al14": [10.79, 7.15, 8.44], "Al15": [3.87, 10.4, 11.01], "Al16": [1.21, 5.73, 1.28], "Al17": [8.58, 11.52, 2.58], "Al18": [5.78, 8.23, 9.68], "Al19": [8.44, 5.61, 4.8], "Al20": [10.71, 4.69, 6.47], "Al21": [3.26, 4.06, 3.18], "Al22": [4.01, 8.1, 4.74], "Al23": [6.09, 8.08, 6.47], "Al24": [4.8, 5.66, 8.22], "Al25": [1.66, 9.48, 9.8], "Al26": [0.92, 7.46, 5.62], "Al27": [5.47, 5.59, 3.84], "Hf28": [10.23, 8.89, 2.64], "Hf29": [9.37, 9.44, 5.95], "Hf30": [7.17, 10.64, 8.34], "Hf31": [10.33, 0.57, 7.71], "Hf32": [10.05, 2.88, 3.55], "Hf33": [2.32, 0.38, 2.7], "Hf34": [3.43, 1.25, 8.37], "Hf35": [2.83, 5.14, 5.9], "Hf36": [5.97, 4.76, 0.58], "Hf37": [10.67, 1.09, 0.13], "Hf38": [4.91, 0.54, 5.57], "Hf39": [1.71, 1.91, 5.59], "Hf40": [2.41, 3.09, 0.57], "Hf41": [7.77, 5.65, 8.47], "O42": [0.86, 5.72, 5.5], "O43": [2.72, 6.77, 0.94], "O44": [7.21, 1.45, 9.35], "O45": [5.57, 7.2, 4.8], "O46": [9.09, 5.53, 6.43], "O47": [10.81, 8.14, 6.98], "O48": [5.6, 0.9, 3.52], "O49": [2.68, 7.49, 5.71], "O50": [5.9, 4.79, 9.34], "O51": [7.29, 10.73, 6.12], "O52": [8.58, 4.13, 9.64], "O53": [1.34, 9.62, 2.91], "O54": [8.56, 1.6, 7.09], "O55": [5.67, 6.25, 2.12], "O56": [6.11, 2.66, 1.03], "O57": [10.48, 11.08, 5.95], "O58": [9.45, 4.78, 3.56], "O59": [13.15, 9.38, 0.61], "O60": [-0.23, 8.3, 4.61], "O61": [5.24, 0.49, 7.6], "O62": [3.12, 10.33, 9.27], "O63": [6.23, 6.52, 7.42], "O64": [3.43, 2.3, 2.33], "O65": [1.74, 5.21, 10.32], "O66": [4.63, 0.95, 10.21], "O67": [6.18, 8.89, 2.85], "O68": [10.48, 3.11, 5.49], "O69": [4.88, 9.38, 5.66], "O70": [2.99, 0.43, 4.6], "O71": [7.94, 4.74, 1.31], "O72": [0.72, 7.22, 2.28], "O73": [6.04, 8.93, 8.05], "O74": [3.65, 8.19, 3.02], "O75": [0.9, 1.64, 3.52], "O76": [6.84, 4.92, 4.86], "O77": [8.54, 1.55, 3.9], "O78": [2.66, 2.94, 9.29], "O79": [6.27, 2.23, 5.59], "O80": [9.27, 2.2, 1.54], "O81": [0.21, 5.32, 8.19], "O82": [8.55, 9.76, 3.69], "O83": [9.18, 7.19, 9.13], "O84": [7.08, 11.22, 1.61], "O85": [5.12, 3.91, 3.25], "O86": [10.29, 5.37, 1.04], "O87": [3.62, 1.88, 6.47], "O88": [7.38, 3.86, 7.48], "O89": [9.89, 10.69, 1.68], "O90": [5.02, 8.71, 0.38], "O91": [1.57, 3.71, 6.96], "O92": [3.66, 5.63, 4.08], "O93": [1.4, 7.78, 9.37], "O94": [8.26, 6.88, 3.54], "O95": [2.59, 3.49, 4.71], "O96": [9.1, 9.95, 7.92], "O97": [0.3, 10.55, 9.79], "O98": [7.71, 8.2, 5.74], "O99": [4.42, 7.06, 9.39], "O100": [9.05, 7.74, 1.29], "O101": [0.27, 3.23, 10.95], "O102": [1.8, 1.01, 0.75], "O103": [1.81, 4.34, 2.19], "O104": [6.94, 6.92, 10.24], "O105": [2.96, 5.63, 8.12], "O106": [7.37, 9.47, 10.03], "O107": [9.83, 1.94, 9.12], "O108": [1.49, 0.99, 7.46], "O109": [4.17, 10.64, 2.01], "O110": [4.07, 4.28, 0.65], "O111": [4.7, 4.6, 6.67], "S112": [5.03, 7.85, 1.93]}}, "gap_in_hse06_ev": 5.51, "gap_in_r2scan_ev": 4.44, "levels": [{"charges": "+3/+2", "above_valence_edge_in_hse06_ev": 4.01, "below_conduction_edge_in_hse06_ev": 1.5, "above_valence_edge_in_r2scan_ev": 3.04}, {"charges": "+2/+1", "above_valence_edge_in_hse06_ev": 0.38, "below_conduction_edge_in_hse06_ev": 5.13, "above_valence_edge_in_r2scan_ev": -0.34}, {"charges": "+1/0", "above_valence_edge_in_hse06_ev": 3.28, "below_conduction_edge_in_hse06_ev": 2.23, "above_valence_edge_in_r2scan_ev": 2.35}, {"charges": "+3/+1", "above_valence_edge_in_hse06_ev": 2.2, "below_conduction_edge_in_hse06_ev": 3.31, "above_valence_edge_in_r2scan_ev": 1.35}], "vertical_levels": [{"from_charge": "+2", "to_charge": "+1", "above_valence_edge_in_hse06_ev": 2.56, "below_conduction_edge_in_hse06_ev": 2.94}, {"from_charge": "0", "to_charge": "+1", "above_valence_edge_in_hse06_ev": 0.61, "below_conduction_edge_in_hse06_ev": 4.9}], "u_by_charge_in_hse06_ev": {"+2": -3.63, "+1": 2.9}, "states_in_hse06": [{"charge": "+3", "unpaired_electrons": 0, "lowest_of_the_charges_tried_at_fermi_levels": "below 2.20 eV", "formation_energy_in_r2scan_ev": 3.57, "correction_included_in_hse06_ev": 0.94, "bonds_of_the_added_S": "O at 1.45, O at 1.47, O at 1.47, O at 1.48 Å", "unpaired_electrons_tried_in_either_method": [0], "starts": {"HSE06": 1, "r²SCAN": 11}, "largest_force_ev_per_angstrom": 0.023, "relaxed_positions_of_atoms_that_moved_over_0.15_angstrom": {"Al2": [2.24, 8.48, 2.5], "Al3": [8.27, 2.57, 8.66], "Al4": [1.51, 4.34, 8.74], "Al5": [6.59, 3.83, 6.23], "Al6": [8.41, 8.06, 10.31], "Al7": [5.18, 2.56, 2.6], "Al8": [2.92, 6.53, 9.55], "Al9": [5.59, 10.63, 2.83], "Al10": [7.43, 8.51, 3.86], "Al14": [10.94, 7.29, 8.23], "Al15": [3.37, 10.88, 11.29], "Al18": [5.95, 8.11, 9.47], "Al19": [8.4, 5.99, 4.79], "Al20": [10.7, 4.83, 6.4], "Al21": [3.12, 4.14, 3.34], "Al22": [4.33, 8.51, 4.54], "Al23": [6.34, 7.84, 6.49], "Al24": [5.04, 5.55, 8.08], "Al25": [1.73, 9.38, 9.96], "Al26": [1.11, 7.54, 5.28], "Al27": [5.24, 5.45, 4.63], "Hf28": [10.21, 8.93, 2.45], "Hf31": [10.33, 0.38, 7.87], "Hf32": [9.81, 3.05, 3.53], "Hf33": [2.17, 0.65, 2.88], "Hf35": [2.86, 4.54, 6.12], "Hf36": [6.15, 4.57, 0.29], "Hf38": [4.69, 0.81, 5.59], "Hf39": [1.3, 1.84, 5.71], "Hf41": [8.19, 5.62, 8.39], "O42": [1.19, 5.82, 5.74], "O43": [3.35, 6.69, 0.56], "O45": [5.27, 7.18, 5.22], "O46": [9.19, 5.79, 6.37], "O47": [11.09, 8.27, 6.76], "O48": [5.4, 1.11, 3.59], "O49": [2.54, 8.23, 4.39], "O50": [6.01, 4.53, 9.11], "O51": [7.53, 10.56, 6.06], "O53": [1.17, 9.9, 2.87], "O54": [8.47, 1.34, 7.27], "O55": [5.53, 6.28, 1.55], "O58": [9.45, 5.05, 3.61], "O59": [13.23, 9.21, 0.77], "O60": [-0.33, 8.14, 4.41], "O62": [3.03, 10.47, 9.51], "O63": [6.57, 6.36, 7.42], "O66": [4.48, 1.1, 10.41], "O67": [5.86, 9.06, 3.48], "O68": [10.27, 3.22, 5.45], "O69": [4.65, 9.83, 5.6], "O70": [2.71, 0.65, 4.76], "O72": [0.95, 7.34, 2.03], "O73": [6.1, 8.88, 7.85], "O74": [3.96, 7.76, 2.5], "O75": [0.6, 1.75, 3.43], "O76": [6.95, 4.98, 4.94], "O78": [2.49, 2.93, 9.33], "O79": [6.39, 2.19, 5.71], "O83": [9.38, 7.32, 9.04], "O84": [6.91, 11.14, 1.75], "O85": [4.99, 4.07, 3.41], "O87": [3.44, 2.24, 6.59], "O88": [7.84, 3.8, 7.41], "O89": [9.73, 10.71, 1.56], "O90": [5.12, 8.34, 0.41], "O91": [1.24, 3.59, 7.08], "O92": [3.46, 5.53, 4.47], "O93": [1.59, 7.76, 9.23], "O94": [7.96, 6.96, 3.3], "O95": [2.23, 3.35, 4.65], "O96": [9.15, 9.77, 7.88], "O97": [0.31, 10.41, 9.94], "O98": [7.84, 8.0, 5.55], "O99": [4.57, 7.01, 9.06], "O102": [1.94, 0.93, 0.71], "O103": [2.0, 4.58, 2.09], "O104": [7.12, 6.79, 10.04], "O105": [3.05, 5.34, 8.12], "O106": [7.29, 9.37, 9.91], "O109": [3.93, 10.55, 2.28], "O110": [4.21, 4.18, 0.38], "O111": [4.96, 4.63, 6.45], "S112": [4.52, 7.27, 1.22]}}, {"charge": "+2", "unpaired_electrons": 1, "carriers": "on or beside the defect", "formation_energy_in_r2scan_ev": 6.62, "correction_included_in_hse06_ev": 0.51, "bonds_of_the_added_S": "O at 1.47, O at 1.48, O at 1.60 Å", "atoms_with_most_spin": [{"atom": "O74", "spin": 0.46, "from_the_added_atom_angstrom": 2.2, "bonds": "Al at 1.75, Al at 1.79 Å"}, {"atom": "S112", "spin": 0.26}, {"atom": "O55", "spin": 0.12, "from_the_added_atom_angstrom": 1.5, "bonds": "S at 1.47, Hf at 2.26 Å"}], "other_minima": [{"uncorrected_energy_over_this_in_hse06_ev": -0.17, "unpaired_electrons": 1, "carriers": "some trapped elsewhere in the film"}], "unpaired_electrons_tried_in_either_method": [1], "starts": {"HSE06": 2, "r²SCAN": 21}, "largest_force_ev_per_angstrom": 0.022, "relaxed_positions_of_atoms_that_moved_over_0.15_angstrom": {"Al2": [2.06, 8.29, 2.07], "Al4": [1.91, 4.43, 8.53], "Al5": [6.35, 3.66, 6.11], "Al8": [2.73, 6.77, 10.21], "Al10": [7.25, 8.1, 4.15], "Al12": [8.07, 1.12, 5.51], "Al15": [3.36, 10.93, 11.08], "Al16": [1.07, 5.81, 1.61], "Al17": [8.47, 11.83, 2.36], "Al19": [8.59, 5.53, 4.81], "Al21": [3.37, 4.27, 2.94], "Al24": [4.79, 5.76, 8.39], "Al27": [5.43, 5.33, 4.41], "Hf28": [10.03, 8.97, 2.73], "Hf29": [9.26, 9.3, 6.03], "Hf39": [1.85, 2.05, 5.5], "O43": [2.52, 6.78, 1.16], "O50": [5.73, 4.68, 9.41], "O51": [7.25, 10.59, 6.21], "O53": [1.19, 9.78, 2.79], "O54": [8.45, 1.54, 7.22], "O55": [5.86, 6.54, 1.9], "O57": [9.91, 11.2, 5.89], "O60": [-0.17, 8.48, 4.69], "O62": [2.99, 10.49, 9.3], "O65": [2.01, 5.18, 10.18], "O66": [4.48, 1.13, 10.17], "O67": [6.11, 8.77, 2.75], "O72": [0.58, 7.3, 2.48], "O74": [3.45, 8.51, 3.19], "O76": [7.07, 4.73, 4.88], "O79": [6.46, 2.03, 5.56], "O80": [9.24, 2.31, 1.42], "O81": [0.36, 5.31, 8.16], "O82": [8.35, 9.51, 3.84], "O87": [3.73, 1.94, 6.39], "O89": [9.73, 10.77, 1.7], "O90": [5.15, 8.5, 0.59], "O92": [3.71, 5.82, 3.94], "O95": [2.65, 3.6, 4.51], "O98": [7.69, 8.01, 5.91], "O99": [4.35, 7.08, 9.56], "O102": [1.93, 0.92, 0.62], "O104": [6.97, 6.82, 10.13], "O105": [3.19, 5.48, 7.82], "O108": [1.42, 1.0, 7.26], "O110": [4.06, 4.46, 1.08], "O111": [4.86, 4.61, 6.01]}}, {"charge": "+1", "unpaired_electrons": 0, "carriers": "on or beside the defect", "lowest_of_the_charges_tried_at_fermi_levels": "above 2.20 eV and below 3.28 eV", "formation_energy_in_r2scan_ev": 6.28, "correction_included_in_hse06_ev": 0.17, "bonds_of_the_added_S": "O at 1.49, O at 1.50, O at 1.67 Å", "unpaired_electrons_tried_in_either_method": [0, 2], "starts": {"HSE06": 1, "r²SCAN": 33}, "largest_force_ev_per_angstrom": 0.03, "relaxed_positions_of_atoms_that_moved_over_0.15_angstrom": {"Al1": [6.11, 1.31, -0.05], "Al2": [2.02, 8.31, 2.14], "Al4": [1.92, 4.43, 8.54], "Al5": [6.34, 3.72, 6.09], "Al8": [2.71, 6.74, 10.3], "Al10": [7.21, 8.12, 4.17], "Al12": [8.14, 1.2, 5.53], "Al15": [3.4, 10.92, 11.08], "Al16": [1.03, 5.8, 1.7], "Al17": [8.41, 11.9, 2.37], "Al19": [8.59, 5.54, 4.79], "Al21": [3.34, 4.24, 2.94], "Al24": [4.78, 5.74, 8.45], "Al27": [5.38, 5.38, 4.37], "Hf28": [9.96, 8.97, 2.72], "Hf29": [9.25, 9.34, 6.02], "Hf33": [2.38, 0.18, 2.82], "Hf35": [2.85, 5.21, 5.76], "Hf37": [10.7, 0.95, 0.2], "Hf39": [1.86, 2.04, 5.47], "O43": [2.46, 6.76, 1.24], "O50": [5.7, 4.65, 9.47], "O51": [7.3, 10.68, 6.27], "O53": [0.96, 9.86, 2.51], "O54": [8.67, 1.77, 7.14], "O55": [5.9, 6.54, 1.89], "O57": [9.95, 11.2, 5.91], "O59": [13.29, 9.25, 0.59], "O60": [-0.15, 8.56, 4.69], "O62": [3.0, 10.47, 9.31], "O63": [6.09, 6.46, 7.5], "O65": [2.01, 5.15, 10.19], "O66": [4.48, 1.14, 10.15], "O72": [0.54, 7.29, 2.56], "O73": [5.91, 8.9, 8.13], "O74": [3.03, 8.92, 3.48], "O76": [7.03, 4.82, 4.87], "O79": [6.5, 2.08, 5.57], "O80": [9.23, 2.34, 1.45], "O81": [0.38, 5.33, 8.14], "O82": [8.33, 9.53, 3.9], "O84": [6.96, 11.27, 1.52], "O87": [3.74, 1.99, 6.41], "O88": [7.24, 3.85, 7.58], "O89": [9.55, 10.77, 1.67], "O90": [5.24, 8.49, 0.59], "O92": [3.65, 5.81, 3.88], "O95": [2.65, 3.6, 4.51], "O98": [7.65, 8.04, 5.93], "O99": [4.33, 7.04, 9.63], "O102": [1.97, 0.87, 0.63], "O103": [1.66, 4.26, 2.21], "O104": [6.99, 6.8, 10.09], "O105": [3.21, 5.46, 7.82], "O107": [9.73, 1.8, 9.29], "O108": [1.43, 1.02, 7.27], "O110": [4.01, 4.45, 1.1], "O111": [4.83, 4.63, 5.95]}}, {"charge": "0", "unpaired_electrons": 1, "carriers": "on or beside the defect", "lowest_of_the_charges_tried_at_fermi_levels": "above 3.28 eV", "formation_energy_in_r2scan_ev": 8.63, "bonds_of_the_added_S": "O at 1.53, O at 1.53 Å", "atoms_with_most_spin": [{"atom": "S112", "spin": 0.59}, {"atom": "O55", "spin": 0.13, "from_the_added_atom_angstrom": 1.5, "bonds": "S at 1.53, Hf at 2.20 Å"}, {"atom": "O90", "spin": 0.11, "from_the_added_atom_angstrom": 1.5, "bonds": "S at 1.53, Al at 1.83 Å"}], "unpaired_electrons_tried_in_either_method": [1], "starts": {"HSE06": 1, "r²SCAN": 24}, "largest_force_ev_per_angstrom": 0.015, "relaxed_positions_of_atoms_that_moved_over_0.15_angstrom": {"Al2": [1.98, 8.32, 2.12], "Al4": [1.95, 4.44, 8.49], "Al5": [6.35, 3.73, 6.09], "Al8": [2.68, 6.74, 10.29], "Al10": [7.19, 8.2, 4.19], "Al12": [8.14, 1.21, 5.54], "Al15": [3.39, 10.93, 11.07], "Al16": [0.95, 5.79, 1.78], "Al17": [8.39, 11.88, 2.4], "Al21": [3.33, 4.22, 2.92], "Al22": [4.04, 8.26, 4.68], "Al23": [5.96, 8.03, 6.6], "Al24": [4.78, 5.77, 8.51], "Al26": [1.01, 7.58, 5.58], "Al27": [5.4, 5.39, 4.32], "Hf28": [9.96, 8.98, 2.73], "Hf33": [2.37, 0.17, 2.8], "Hf35": [2.88, 5.25, 5.72], "Hf36": [5.95, 4.66, 0.71], "Hf37": [10.68, 0.93, 0.22], "Hf39": [1.86, 2.05, 5.46], "O43": [2.3, 6.76, 1.19], "O50": [5.69, 4.68, 9.52], "O53": [0.94, 9.86, 2.41], "O54": [8.68, 1.79, 7.15], "O55": [5.93, 6.41, 2.04], "O57": [9.96, 11.23, 5.93], "O59": [13.35, 9.22, 0.56], "O60": [-0.06, 8.65, 4.69], "O62": [2.98, 10.48, 9.29], "O63": [6.1, 6.44, 7.54], "O65": [2.02, 5.14, 10.15], "O66": [4.49, 1.12, 10.13], "O67": [5.93, 8.96, 3.29], "O68": [10.57, 3.18, 5.38], "O72": [0.51, 7.28, 2.64], "O73": [5.93, 8.89, 8.17], "O74": [3.0, 8.94, 3.44], "O76": [7.05, 4.82, 4.86], "O79": [6.51, 2.09, 5.59], "O80": [9.21, 2.33, 1.46], "O81": [0.39, 5.33, 8.12], "O82": [8.44, 9.56, 3.96], "O84": [6.94, 11.24, 1.56], "O87": [3.74, 1.97, 6.39], "O88": [7.23, 3.86, 7.59], "O89": [9.52, 10.76, 1.67], "O90": [5.42, 8.47, 0.71], "O91": [1.68, 3.77, 6.81], "O92": [3.67, 5.79, 3.81], "O95": [2.64, 3.61, 4.49], "O98": [7.64, 8.08, 5.96], "O99": [4.31, 7.1, 9.66], "O102": [1.95, 0.88, 0.59], "O103": [1.62, 4.25, 2.22], "O104": [7.0, 6.82, 10.11], "O105": [3.24, 5.48, 7.8], "O107": [9.73, 1.79, 9.31], "O108": [1.42, 1.04, 7.27], "O110": [3.96, 4.46, 1.09], "O111": [4.83, 4.6, 5.9], "S112": [4.85, 7.46, 1.72]}}]}